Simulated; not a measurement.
{"formula": "NiPtAu2", "space_group": "P4mm", "property": "orbital make-up of the electronic states", "method": {"name": "r²SCAN, with Löwdin's projections of the states", "program": "our DFT code", "known_error": "In our tests on 61 crystals, our DFT code and VASP agreed within 0.05 eV on a centre and 1 point on a share nine times in ten, but another choice of orbitals often changes a share by 10 to 60% of itself, and typically moves a centre by 0.1 eV, or by 0.3 for an early metal's d and 0.7 for a metal's p."}, "notes": ["Our DFT code projects the states on free atoms' orbitals, made orthogonal by Löwdin's method, and our own script averages over energy, so counts and shares are approximate.", "A shell's centre is the mean energy of the middle 80% of its filled states, over all its element's atoms, and its marks are the means around their 10% and 90% points. Its count includes its share of the bonds, so a formally empty shell has one too.", "Energies are from the Fermi level, and states are counted down to −12 eV. A shell may have gaps between its marks, so its centre is a mean and needn't be a level. Weight in a distant band can pull a mark far out, and the centre too.", "Densities of states are of both spins, and are converged to about 5%, except beside narrow peaks and in dips. Those at the Fermi level are averaged over about 0.1 eV, so beside a steep edge they take in its tail.", "The rest of the states lies in shells that aren't named, such as most elements' outer s, or in no orbital, as between the atoms. Most metals' empty p shells aren't projected on, so their neighbours' counts and shares take in part of that weight.", "These states are calculated without spin–orbit coupling, which would split Au 5d and Pt 5d.", "The remaining notes are on the crystal's structure and ground state.", "r²SCAN can give a metal moments that are too large, or that the real one lacks, and can choose the wrong order."], "caution": "The crystal's structure or ground state is in some doubt; see the notes after the results.", "values": {"filled_shells": {"Ni 3d": {"electrons_per_atom": 8.7, "centre_eV": -2.0, "lower_mark_eV": -4.4, "upper_mark_eV": -0.6}, "Pt 5d": {"electrons_per_atom": 9.1, "centre_eV": -3.24, "lower_mark_eV": -5.7, "upper_mark_eV": -0.9}, "Au 5d": {"electrons_per_atom": 9.7, "centre_eV": -4.42, "lower_mark_eV": -6.4, "upper_mark_eV": -2.1}}, "states_at_the_fermi_level_per_eV_per_atom": 0.7, "mean_states_per_eV_per_atom_in_ranges_from_the_fermi_level": {"−1.5 to 0 eV": 1.15, "−0.3 to 0 eV": 0.66, "0 to 0.3 eV": 0.84, "0 to 1.5 eV": 0.43}, "shares_at_the_fermi_level_percent": {"Ni 3d": 47, "Pt 5d": 27, "Au 5d": 9, "the rest": 17}, "states_at_the_fermi_level_per_eV_per_atom_of_its_element": {"Ni 3d": 1.32, "Pt 5d": 0.75, "Au 5d": 0.12}}, "structure": {"cell": {"a": 2.818, "c": 7.71}, "sites": [["Ni", "1a", 0, 0, 0], ["Pt", "1b", 0.5, 0.5, 0.2095], ["Au", "1a", 0, 0, 0.4823], ["Au", "1b", 0.5, 0.5, 0.7669]], "relaxed_in": "r²SCAN", "starting_structure": "a calculated one from the Alexandria database"}, "ground_state": {"method": "r²SCAN", "program": "our DFT code", "energy_above_hull_meV_per_atom": 69, "magnetic_order": "antiferromagnetic", "kind_of_order_is_decided_in_this_method": false}, "notes_on_the_results": {"notes": ["Within 1.5 eV of the Fermi level the density of states, per eV and atom and averaged over about 0.1 eV, is highest (1.71) at −1.05 eV. Within 1.5 eV of the Fermi level it is lowest (0.26) at +1.05 eV.", "The remaining notes are on the crystal's structure and ground state.", "The magnetic order is undecided, since the lowest states are too close to rank with confidence."]}, "run_times": {"this_property": ["Our DFT code, r²SCAN single point with density of states (8 atoms, 507 k-points, 2,645-point k-mesh for the density of states, spin-polarised): 57 s on 16 vCPUs (AMD EPYC)."]}}